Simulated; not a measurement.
{"formula": "YPd4Ga2Al", "space_group": "R-3m", "property": "Bader charges", "method": {"name": "r²SCAN, with Bader's analysis of the density", "program": "our DFT code", "known_error": "In our tests on over 100 crystals, our DFT code's and VASP's mean charges of an element differed by 0.01 e in the median, and by about 0.3 e at most, in perchlorates, where our DFT code's match a calculation with all the electrons."}, "notes": ["Sites are numbered by element in the order of the structure's list, and are given only where an element's atoms differ by 0.05 e or more.", "A Bader charge is not an oxidation state: in a salt it's usually smaller, and in an alloy it also counts how the atoms share the space.", "Our own script averages the atoms' charges, and gives any maximum of the density on a bond between two like atoms of a non-metal or metalloid to those atoms.", "Electrons between the atoms, as in an electride, count as an atom's unless the density has a maximum there."], "values": {"mean_charges_e": {"Y": 1.79, "Pd": -1.11, "Ga": 0.35, "Al": 1.92}, "charges_of_unlike_sites_e": {"Pd1": -0.92, "Pd2": -1.29}, "mean_basin_volumes_Å3": {"Y": 15.5, "Pd": 20.7, "Ga": 14.5, "Al": 6.0}}, "structure": {"cell": {"a": 4.298, "c": 25.002}, "sites": [["Y", "3a", 0, 0, 0], ["Pd", "6c", 0, 0, 0.1345], ["Pd", "6c", 0, 0, 0.4022], ["Ga", "6c", 0, 0, 0.2459], ["Al", "3b", 0, 0, 0.5]], "relaxed_in": "r²SCAN", "starting_structure": "a calculated one from the Alexandria database"}, "ground_state": {"method": "r²SCAN", "program": "our DFT code", "energy_above_hull_meV_per_atom": 62, "magnetic_order": "none"}, "run_times": {"this_property": ["Our DFT code, r²SCAN single point with Bader charges (8 atoms, 722 k-points): 36 s on 4 vCPUs (Intel Xeon)."]}}